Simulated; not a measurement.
{"formula": "Nd3NbO7", "space_group": "Pnma", "property": "relaxed structure and formation energy", "method": {"name": "r²SCAN", "program": "our DFT code", "known_error": "On compounds of trivalent lanthanides with 4f in the core in our tests, it missed measured volumes by 1.5% and five formation enthalpies by 0.1 eV per atom on average. Its competing phases and elements may have used any of our builds. Put on one zero, their energies agreed within 0.13 meV per atom in nine of ten, but about one magnetic run in fifty ended in another state."}, "notes": ["A learned potential took the relaxation's first steps, and DFT finished it. No distortion of lower symmetry was looked for, except any that an order of spins or orbitals brings, so the crystal may be unstable against one.", "The hull is built from a list of measured and predicted phases of these elements, in the same method. Most of those were relaxed by a learned potential and then loosely by DFT, which in a few left the potential's cell as it was.", "A label such as Nd1 counts that element's sites, in the structure's order.", "The formation energy is relative to double hcp Nd, bcc Nb and O₂ molecules.", "Nd is calculated as trivalent, with its 4f electrons held in the core, so their moment and levels are left out. Its PAW file is pslibrary's, regenerated with an added f projector that was set by agreement with VASP.", "Holding 4f in the core leaves false steps in formation energy from one lanthanide to the next. In our tests against measurement, and relative to La₂O₃, the sesquioxides in plain r²SCAN are bound too weakly by 0.4 eV for each Pr, 0.25 for Nd and 0.1 for Sm, and too strongly by up to 0.1 for Tb to Er and 0.2 for Tm. Gd's and Lu's, with 4f in the valence, are 0.15 and 0.2 too weak on that scale. The steps are smaller in alloys. The energy above the hull mostly cancels these steps. A frozen 4f shell overstates the lanthanides' contraction. In our r²SCAN tests against measured cells, insulators' volumes were typically 2% too large with Pr or Nd and 1 to 2% too small with Dy to Tm, against 0.5% too large with Y, La or Lu.", "The gap in r²SCAN is usually too narrow, but the 4f levels that are left out, above all Pr's and Tb's, can really lie inside a wide gap, and make the real one narrower still."], "structure": {"cell": {"a": 7.61, "b": 10.947, "c": 7.678}, "sites": [["Nd", "4c", 0.0125, 0.25, 0.2069], ["Nd", "8d", 0.2497, 0.5246, 0.046], ["Nb", "4c", 0.0038, 0.25, 0.7468], ["O", "4c", 0.2465, 0.25, 0.671], ["O", "8d", 0.0365, 0.1275, 0.9474], ["O", "8d", 0.0435, 0.615, 0.4064], ["O", "8d", 0.2438, 0.6176, 0.7723]], "relaxed_in": "r²SCAN", "before_relaxation": {"source": "a calculated one from the Materials Project", "space_group": "Pnma", "cell": {"a": 7.634, "b": 10.956, "c": 7.683}, "sites": [["Nd", "4c", 0.0128, 0.25, 0.2086], ["Nd", "8d", 0.2494, 0.5243, 0.0449], ["Nb", "4c", 0.0045, 0.25, 0.7478], ["O", "4c", 0.2472, 0.25, 0.6672], ["O", "8d", 0.0372, 0.127, 0.9502], ["O", "8d", 0.0439, 0.6135, 0.4068], ["O", "8d", 0.2431, 0.6175, 0.7719]]}}, "values": {"formation_energy_eV_per_atom": -3.518, "energy_above_hull_meV_per_atom": 0, "band_gap_eV": 3.45, "gap_is_direct": true, "least_direct_gap_eV": 3.45, "density_g_per_cm3": 6.62, "volume_Å3_per_atom": 14.54, "magnetic_order_without_4f_moments": "none", "dimensions_of_bonding": 3, "is_polar": false, "nearest_neighbours_Å": {"Nb–O": 1.92, "Nd–O": 2.33}, "neighbours": {"Nd1": "8 O (4 at 2.41, 2 at 2.44 and 2 at 3.34 Å) [1 more O at 3.54 Å]", "Nd2": "7 O at 2.33 to 2.65 Å [distorted NdO₇ pentagonal bipyramid; 1 more O at 3.33 Å]", "Nb": "6 O (2 at 1.92, 1 at 1.94 and 3 at 2.06 Å) [NbO₆ octahedron, angles 81 to 100°]", "O1": "2 Nb at 1.94 and 2.06 Å (145° apart) and 2 Nd at 2.65 Å", "O2": "1 Nb at 2.06 Å and 3 Nd (1 at 2.41, 1 at 2.44 and 1 at 2.45 Å)", "O3": "1 Nb at 1.92 Å and 4 Nd (2 at 2.44 to 2.47 and 2 at 3.33 to 3.34 Å)", "O4": "4 Nd at 2.33 to 2.44 Å"}, "shortest_distances_of_other_pairs_Å": {"Nd–Nb": 3.46, "Nd–Nd": 3.72, "Nb–Nb": 3.81}, "lowest_mixture_of_other_formulas": [{"formula": "NdNbO4", "space_group": "C2/c", "share_of_atoms": 0.545, "formation_energy_eV_per_atom": -3.402, "structure_is_from": "the Materials Project"}, {"formula": "Nd2O3", "space_group": "Ia-3", "share_of_atoms": 0.455, "formation_energy_eV_per_atom": -3.616, "structure_is_from": "the Materials Project"}], "energy_above_that_mixture_meV_per_atom": -19}, "measured": ["Measured on Nd3NbO7 (Cmcm): volume 14.20 Å³/atom (diffraction)."], "notes_on_the_results": {"notes": ["Through its 8 O, Nd1 shares edges with 10 Nd and 2 Nb. Through its 7 O, Nd2 shares edges with 6 Nd and 2 Nb, and corners with 3 Nd and 2 Nb. Through its 6 O, Nb shares edges with 6 Nd, and corners with 4 Nd and 2 Nb (Nb–O–Nb 145°).", "Another structure of this formula, one built by analogy with a form of Sm₃NbO₇, in space group C222_1, lies 4 meV per atom above the crystal, which counts as a tie, and has nearly the same volume.", "The relaxed crystal is itself among the listed phases, one from the Materials Project, and the Materials Project or the COD lists a sample in its space group.", "No moments survive from a start with parallel spins.", "The band gap is direct, at Γ."]}, "run_times": {"relaxation_and_ground_state": ["The learned potential PET-OMat, first guess at the structure, which DFT may not use (44 atoms): 12 s on 4 vCPUs (AMD EPYC).", "Our DFT code, r²SCAN single point, 2 runs (44 atoms): 17 s (3×3×3 k-mesh, spin-polarised) and 18 s (72 k-points) on 16 vCPUs (AMD EPYC).", "Our DFT code, r²SCAN relaxation (44 atoms, 3×3×3 k-mesh, 7 steps): 20 s on 16 vCPUs (AMD EPYC).", "Our DFT code, r²SCAN single point with band energies, 2 runs (44 atoms, 3×3×3 k-mesh): 19 s (bands at 24 k-points) and 31 s (bands at 54 k-points) on 16 vCPUs (AMD EPYC).", "Together these used 29 vCPU-minutes."]}}